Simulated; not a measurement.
{"formula": "Na2H2P2O7·6H2O", "space_group": "C2/c", "property": "Bader charges", "method": {"name": "r²SCAN+rVV10, with Bader's analysis of the density", "program": "our DFT code", "known_error": "In our tests on over 100 crystals, our DFT code's and VASP's mean charges of an element differed by 0.01 e in the median, and by about 0.3 e at most, in perchlorates, where our DFT code's match a calculation with all the electrons."}, "notes": ["Sites are numbered by element in the order of the structure's list, and are given only where an element's atoms differ by 0.05 e or more.", "A Bader charge is not an oxidation state: in a salt it's usually smaller, and in an alloy it also counts how the atoms share the space.", "Our own script averages the atoms' charges, and gives any maximum of the density on a bond between two like atoms of a non-metal or metalloid to those atoms.", "The remaining notes are on the crystal's structure and ground state.", "The gap in r²SCAN+rVV10 is typically 20 to 30% too narrow, by our tests."], "values": {"mean_charges_e": {"Na": 0.89, "H": 0.63, "P": 3.87, "O": -1.42}, "charges_of_unlike_sites_e": {"O1": -1.62, "O2": -1.26, "O3": -1.55, "O4": -1.49, "O5": -1.55, "O6": -1.27, "O7": -1.28}, "mean_basin_volumes_Å3": {"Na": 8.2, "H": 1.7, "P": 2.9, "O": 17.7}}, "structure": {"cell": {"a": 13.879, "b": 6.814, "c": 13.159, "beta": 117.34}, "sites": [["Na", "8f", 0.237, 0.1194, 0.2307], ["H", "8f", -0.0029, 0.0127, 0.8861], ["H", "8f", 0.0304, 0.3134, 0.6564], ["H", "8f", 0.0564, 0.1688, 0.98], ["H", "8f", 0.16, 0.1196, 0.8776], ["H", "8f", 0.1782, 0.2315, 0.5553], ["H", "8f", 0.2126, 0.3771, 0.4025], ["H", "8f", 0.217, 0.4281, 0.0674], ["P", "8f", -0.003, 0.3685, 0.3606], ["O", "4e", 0, 0.2742, 0.25], ["O", "8f", 0.0379, 0.1362, 0.8997], ["O", "8f", 0.0622, 0.215, 0.1077], ["O", "8f", 0.074, 0.4414, 0.6848], ["O", "8f", 0.1106, 0.4175, 0.4477], ["O", "8f", 0.2223, 0.1166, 0.862], ["O", "8f", 0.229, 0.1493, 0.618]], "relaxed_in": "r²SCAN+rVV10", "starting_structure": "a calculated one from the Materials Project"}, "ground_state": {"method": "r²SCAN+rVV10", "program": "our DFT code", "energy_above_hull_meV_per_atom": 3, "magnetic_order": "none"}, "run_times": {"this_property": ["Our DFT code, r²SCAN+rVV10 single point with Bader charges (62 atoms, 81 k-points): 36 s on 16 vCPUs (AMD EPYC)."]}}